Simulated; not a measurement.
{"formula": "RhPt", "space_group": "P4/mmm", "property": "orbital make-up of the electronic states", "method": {"name": "r²SCAN, with Löwdin's projections of the states", "program": "our DFT code", "known_error": "In our tests on 61 crystals, our DFT code and VASP agreed within 0.05 eV on a centre and 1 point on a share nine times in ten, but another choice of orbitals often changes a share by 10 to 60% of itself, and typically moves a centre by 0.1 eV, or by 0.3 for an early metal's d and 0.7 for a metal's p."}, "notes": ["Our DFT code projects the states on free atoms' orbitals, made orthogonal by Löwdin's method, and our own script averages over energy, so counts and shares are approximate.", "A shell's centre is the mean energy of the middle 80% of its filled states, over all its element's atoms, and its marks are the means around their 10% and 90% points. Its count includes its share of the bonds, so a formally empty shell has one too.", "Energies are from the Fermi level, and states are counted down to −12 eV. A shell may have gaps between its marks, so its centre is a mean and needn't be a level. Weight in a distant band can pull a mark far out, and the centre too.", "Densities of states are of both spins, and are converged to about 5%, except beside narrow peaks and in dips. Those at the Fermi level are averaged over about 0.1 eV, so beside a steep edge they take in its tail.", "The rest of the states lies in shells that aren't named, such as most elements' outer s, or in no orbital, as between the atoms. Most metals' empty p shells aren't projected on, so their neighbours' counts and shares take in part of that weight.", "These states are calculated without spin–orbit coupling, which would split Pt 5d."], "values": {"filled_shells": {"Rh 4d": {"electrons_per_atom": 8.2, "centre_eV": -2.82, "lower_mark_eV": -5.8, "upper_mark_eV": -0.5}, "Pt 5d": {"electrons_per_atom": 8.8, "centre_eV": -3.89, "lower_mark_eV": -6.2, "upper_mark_eV": -1.0}}, "states_at_the_fermi_level_per_eV_per_atom": 1.69, "mean_states_per_eV_per_atom_in_ranges_from_the_fermi_level": {"−1.5 to 0 eV": 1.29, "−0.3 to 0 eV": 1.48, "0 to 0.3 eV": 1.82, "0 to 1.5 eV": 0.83}, "shares_at_the_fermi_level_percent": {"Rh 4d": 55, "Pt 5d": 42, "the rest": 3}, "states_at_the_fermi_level_per_eV_per_atom_of_its_element": {"Rh 4d": 1.86, "Pt 5d": 1.41}}, "structure": {"cell": {"a": 2.739, "c": 3.863}, "sites": [["Rh", "1a", 0, 0, 0], ["Pt", "1d", 0.5, 0.5, 0.5]], "relaxed_in": "r²SCAN", "starting_structure": "a calculated one from the Alexandria database"}, "ground_state": {"method": "r²SCAN", "program": "our DFT code", "energy_above_hull_meV_per_atom": 10, "magnetic_order": "none"}, "notes_on_the_results": {"notes": ["Within 1.5 eV of the Fermi level the density of states, per eV and atom and averaged over about 0.1 eV, is highest (1.87) at +0.20 eV. Within 1.5 eV of the Fermi level it is lowest (0.25) at +1.10 eV.", "The remaining notes are on the crystal's structure and ground state.", "The crystal lies 10 meV per atom above another structure of this formula, one from Alexandria in space group I4_1/amd."]}, "run_times": {"this_property": ["Our DFT code, r²SCAN single point with density of states (2 atoms, 1,521 k-points, 9,792-point k-mesh for the density of states): 11 s on 4 vCPUs (AMD EPYC)."]}}